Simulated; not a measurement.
{"formula": "Rb2(N3)I", "space_group": "P4/mbm", "property": "band gap under pressure", "method": {"name": "r²SCAN+rVV10, from cells of slightly less and more volume with the shape and atoms relaxed, at 0 K", "program": "dft", "known_error": "In our tests of r²SCAN on nine mostly stiff crystals without moments, the gap's dE/d ln V was on average 1.0 eV from the measured one and its dE/dP 7 meV per GPa, though a soft crystal's error per GPa can be many times that."}, "notes": ["The slopes leave out spin–orbit coupling, which can change them.", "The remaining notes are on the crystal's structure and ground state.", "r²SCAN makes azides too stable beside N₂. So an azide can seem stable though the real one would release energy by giving off N₂.", "The gap in r²SCAN+rVV10 is typically 20 to 30% too narrow, by our tests.", "With spin–orbit coupling a gap in r²SCAN+rVV10 is usually too narrow, so it needn't be nearer the real one than the gap without."], "structure": {"cell": {"a": 6.218, "c": 7.924}, "sites": [["Rb", "4e", 0, 0, 0.2631], ["N", "2c", 0, 0.5, 0.5], ["N", "4h", 0.1339, 0.6339, 0.5], ["I", "2d", 0, 0.5, 0]], "relaxed_in": "r²SCAN+rVV10", "starting_structure": "a calculated one from the Materials Project"}, "values": {"gap_slope_with_pressure_meV_per_GPa": 140, "gap_slope_with_log_volume_eV": -2.74, "least_direct_gap_slope_with_log_volume_eV": -2.74, "hydrostatic_bulk_modulus_GPa": 19.5}, "ground_state": {"method": "r²SCAN+rVV10", "program": "dft", "energy_above_hull_meV_per_atom": 0, "band_gap_eV": 4.72, "band_gap_with_spin_orbit_eV": 4.57, "magnetic_order": "none"}, "notes_on_the_results": {"notes": ["With 2% less and more volume (steps of 0.02 in ln V), and the shape and atoms relaxed, the pressure changes by +0.41 and −0.37 GPa, which is a bulk modulus of 19.5 GPa. Each 1% of volume changes a by 0.29% and c by 0.43%.", "The r²SCAN+rVV10 gap changes by +54 meV when squeezed and by −55 meV when stretched, so dE/d ln V is −2.74 eV and dE/dP is 140.4 meV per GPa.", "The gap stays direct, so the least direct gap has nearly the same slope."]}, "run_times": {"this_property": ["r²SCAN+rVV10 relaxation in a fixed cell, 5 runs (12 atoms, 150 k-points): from 8 s (1 step) to 12 s (3 steps) on 16 vCPUs (AMD EPYC), summing to 50 s.", "r²SCAN+rVV10 single point with band energies, 3 runs (12 atoms, 36 k-points, bands at 16 k-points): 11 s each on 4 vCPUs (AMD EPYC), summing to 33 s.", "Together these used 16 vCPU-minutes."]}}